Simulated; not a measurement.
{"formula": "NaAgCa2Br6", "space_group": "R3", "property": "band gap", "method": {"name": "HSE06, without phonons or spin–orbit coupling, but for the values that name the coupling", "program": "dft"}, "notes": ["HSE06's band edges were sought on its k-mesh, at points where the ground state's bands lie at or near their edges, and where its own levels pointed to a narrower gap. So a place that symmetry doesn't fix is usually taken from those bands, and is only rough.", "Coordinates of k are in the reciprocal axes of the conventional cell."], "values": {"band_gap_eV": 4.63, "gap_type": "indirect, but nearly direct", "valence_top_at": "near k = (0, 0, 0.34)", "conduction_bottom_at": "Γ", "least_direct_gap_eV": 4.65, "least_direct_gap_at": "Γ", "band_gap_with_spin_orbit_eV": 4.6}, "structure": {"cell": {"a": 7.212, "c": 19.768}, "sites": [["Na", "3a", 0, 0, 0], ["Ag", "3a", 0, 0, 0.4996], ["Ca", "3a", 0, 0, 0.1919], ["Ca", "3a", 0, 0, 0.6912], ["Br", "9b", 0.0193, 0.3516, 0.7657], ["Br", "9b", 0.0245, 0.6713, 0.2649]], "relaxed_in": "r²SCAN+rVV10", "starting_structure": "a calculated one from the Alexandria database"}, "ground_state": {"method": "r²SCAN+rVV10", "program": "dft", "energy_above_hull_meV_per_atom": 20, "band_gap_eV": 3.82, "magnetic_order": "none"}, "notes_on_the_results": {"notes": ["At their nearest, the two edges' k-points lie 0.11 Å⁻¹ apart.", "The gap with spin–orbit coupling is HSE06's, less the 0.03 eV that the coupling takes from the gap in r²SCAN on this structure."], "on_the_method": {"known_error": "In our tests on ten ionic halides to which it gave 4 to 6 eV, HSE06 was 1.1 to 2.6 eV narrower than the measured band gap."}}, "run_times": {"this_property": ["HSE06 single point with band energies (10 atoms, 25 k-points, bands at 4 k-points): 28 s on 16 vCPUs (Intel Xeon).", "r²SCAN single point, 2 runs (10 atoms): 12 s (50 k-points) and 23 s (5×5×5 k-mesh) on 4 vCPUs (Intel Xeon).", "r²SCAN single point with band energies, 2 runs (10 atoms, 50 k-points): 17 s (bands at 10 k-points) and 25 s (bands at 41 k-points) on 4 vCPUs (Intel Xeon).", "r²SCAN+SOC single point with band energies (10 atoms, 50 k-points, with a search for the band edges over many further k-points): 41 s on 16 vCPUs (Intel Xeon).", "Together these used 24 vCPU-minutes.", "Of these, the runs added for a study of the band edges with spin–orbit coupling (methods run: r²SCAN, r²SCAN+SOC) used 16 vCPU-minutes.", "A calculation may also rest on runs that weren't added for it."]}}